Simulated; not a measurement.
{"formula": "Ti2Nb2Rh", "space_group": "I4/mmm", "property": "orbital make-up of the electronic states", "method": {"name": "r²SCAN, with Löwdin's projections of the states", "program": "our DFT code", "known_error": "In our tests on 61 crystals, our DFT code and VASP agreed within 0.05 eV on a centre and 1 point on a share nine times in ten, but another choice of orbitals often changes a share by 10 to 60% of itself, and typically moves a centre by 0.1 eV, or by 0.3 for an early metal's d and 0.7 for a metal's p."}, "notes": ["Our DFT code projects the states on free atoms' orbitals, made orthogonal by Löwdin's method, and our own script averages over energy, so counts and shares are approximate.", "A shell's centre is the mean energy of the middle 80% of its filled states, over all its element's atoms, and its marks are the means around their 10% and 90% points. Its count includes its share of the bonds, so a formally empty shell has one too.", "Energies are from the Fermi level, and states are counted down to −12 eV, or −17 for Ti 3d and Nb 4d. A shell may have gaps between its marks, so its centre is a mean and needn't be a level. Weight in a distant band can pull a mark far out, and the centre too.", "Densities of states are of both spins, and are converged to about 5%, except beside narrow peaks and in dips. Those at the Fermi level are averaged over about 0.1 eV, so beside a steep edge they take in its tail.", "The rest of the states lies in shells that aren't named, such as most elements' outer s, or in no orbital, as between the atoms. Most metals' empty p shells aren't projected on, so their neighbours' counts and shares take in part of that weight."], "values": {"filled_shells": {"Ti 3d": {"electrons_per_atom": 2.8, "centre_eV": -1.71, "lower_mark_eV": -3.8, "upper_mark_eV": -0.3}, "Nb 4d": {"electrons_per_atom": 4.4, "centre_eV": -1.69, "lower_mark_eV": -3.4, "upper_mark_eV": -0.4}, "Rh 4d": {"electrons_per_atom": 8.3, "centre_eV": -3.16, "lower_mark_eV": -4.2, "upper_mark_eV": -1.6}}, "states_at_the_fermi_level_per_eV_per_atom": 0.89, "mean_states_per_eV_per_atom_in_ranges_from_the_fermi_level": {"−1.5 to 0 eV": 1.18, "−0.3 to 0 eV": 0.98, "0 to 0.3 eV": 0.86, "0 to 1.5 eV": 1.0}, "shares_at_the_fermi_level_percent": {"Nb 4d": 39, "Ti 3d": 38, "Rh 4d": 9, "the rest": 15}, "states_at_the_fermi_level_per_eV_per_atom_of_its_element": {"Ti 3d": 0.84, "Nb 4d": 0.86, "Rh 4d": 0.39}}, "structure": {"cell": {"a": 3.166, "c": 16.263}, "sites": [["Ti", "4e", 0, 0, 0.4049], ["Nb", "4e", 0, 0, 0.1994], ["Rh", "2a", 0, 0, 0]], "relaxed_in": "r²SCAN", "starting_structure": "a calculated one from the Alexandria database"}, "ground_state": {"method": "r²SCAN", "program": "our DFT code", "energy_above_hull_meV_per_atom": 35, "magnetic_order": "none"}, "notes_on_the_results": {"notes": ["Within 1.5 eV of the Fermi level the density of states, per eV and atom and averaged over about 0.1 eV, is highest (1.89) at +1.25 eV. Within 1.5 eV of the Fermi level it is lowest (0.51) at +0.70 eV."]}, "run_times": {"this_property": ["Our DFT code, r²SCAN single point with density of states (5 atoms, 11×11×11 k-mesh, 21×21×21 k-mesh for the density of states): 13 s on 16 vCPUs (AMD EPYC)."]}}